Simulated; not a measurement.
{"material": "amorphous Al₀.₈La₀.₂O₁.₅ on monolayer WSe₂", "family": "amorphous insulators on monolayer channels", "design": {"channel": "WSe2", "host": "Al", "guest": "La", "share": 0.2, "nitrogen": 0}, "what": "one periodic stack of amorphous Al₀.₈La₀.₂O₁.₅ and monolayer WSe₂, with two interfaces", "formula": "Al43La11W12H8O85Se24", "method": "A stack is periodic, with one perfect trigonal prismatic sheet of 12 formula units between the two faces of a film of the insulator. The film was melted and quenched alone by the learned potential PET-MAD, with every mass set to 25 u, and four hydrogens on each face, which extra anions balance (two H₂O in an oxide). Restraints kept it within 21 Å, the anions apart, and each hydrogen on an anion near its face. That potential, with D3's dispersion, laid the sheet on the film and set the stack's height. Then r²SCAN+rVV10 relaxed its atoms for up to about eight steps at Γ, and r²SCAN at one other k-point lined up the sheet and the film's middle by the potentials at their atoms. The insulator's edges are medians over 6 cells of the glass alone, which PET-MAD quenched and r²SCAN relaxed. They are from PBE0 with 1/ε∞ of exact exchange, in one snapshot of PET-MAD's zero-point and 300 K vibrations. The sheet is cut from the 2H crystal, as r²SCAN+rVV10 relaxes that. Its edges are the free sheet's in HSE06, each moved as spin–orbit coupling moves r²SCAN's. The code is our DFT code, but for the crystal, the spin–orbit shifts and the glass's ε∞, which are VASP's.", "check_against_measurements": {"summary": "This method failed its check, against 20 barriers for holes by photoemission on MoS₂ and WS₂ of one or more layers. A change of insulator was 1.31 eV off (root mean square), where 0.5 was allowed and predicting no change gives 1.28. The values were 1.0 eV off, and the worst, one each of TiO₂ and ZnO, 2.5 eV. Three changes of channel on silica were 0.95 eV off, against 0.57. Six conduction edges by internal photoemission were from 0.4 eV too low to 1.4 eV too high. These figures are from before hydrogen was tethered to the anions in the melt. The channel's gap, which the barrier for electrons subtracts, is unchecked, as are the density, the permittivity and the bonds.", "properties": {}}, "caveats": ["The barriers rest on the dipoles of the film's faces, which the potential and the assumed amount of hydrogen set, and the standard errors leave that out. The potential feels no long-range field, and nothing keeps a film unpolarised. So a stack's barriers are for the film's middle, between faces whose own can differ by 2 eV. An insulator that is grown on a sheet may meet it quite differently, and its screening of the sheet's gap isn't included.", "A stack has a gap if r²SCAN gives it over 0.3 eV at its one k-point. The others are averaged in, and the mean is unsound if they are the majority.", "By our own rule, a cell is partly crystallised if its cations' strongest Bragg peak is over half a perfect crystal's. Glassy ones have 0.15 to 0.4 of it, and some lie between.", "The hybrid's gaps of these glasses can miss those of real films by about 2 eV either way. Silica's is 9.9 eV against a measured 8.9 (Afanas'ev and Stesmans, 2000).", "The quick quench leaves defects in some films, such as molecules of water, or silicon with under four anions."], "this_stack": {"electron_barrier_ev": 1.898, "hole_barrier_ev": 3.063, "r2scan_gap_at_one_k_point_ev": 2.295}, "mean_of_all_stacks": {"electron_barrier_ev": 1.882, "hole_barrier_ev": 3.079, "percent_with_a_gap": 100.0}, "partly_crystallised": false, "strongest_bragg_peak_of_the_cations": 0.194, "closest_pair_across_without_hydrogen": {"atoms": "Se–O", "angstrom": 3.05}, "hydrogens_on_no_anion": 0, "oxygens_with_two_or_more_hydrogens": 0, "quench_ps": 15.0, "structure_from_learned_potential": {"lattice_angstrom": [[11.424, 0.0, 0.0], [-5.712, 9.894, 0.0], [0.0, 0.0, 27.326]], "sites_fractional": [["W", 0.17, 0.6684, 0.0593], ["Se", 0.8372, 0.3358, 0.9984], ["Se", 0.8367, 0.3345, 0.1203], ["W", 0.3362, 0.0013, 0.0594], ["Se", 0.0035, 0.668, 0.9983], ["Se", 0.0041, 0.6689, 0.1205], ["W", 0.1696, 0.1681, 0.0594], ["Se", 0.837, 0.8348, 0.9983], ["Se", 0.8377, 0.8359, 0.1199], ["W", 0.3372, 0.5026, 0.0593], ["Se", 0.0037, 0.1687, 0.9982], ["Se", 0.0027, 0.168, 0.12], ["W", 0.5021, 0.834, 0.0587], ["Se", 0.1705, 0.502, 0.9984], ["Se", 0.1701, 0.5017, 0.1202], ["W", 0.5037, 0.3353, 0.0598], ["Se", 0.1701, 0.0016, 0.9984], ["Se", 0.1698, 0.0018, 0.1202], ["W", 0.6704, 0.6686, 0.0595], ["Se", 0.3367, 0.3351, 0.999], ["Se", 0.3362, 0.335, 0.1203], ["W", 0.8374, 0.002, 0.059], ["Se", 0.5041, 0.6682, 0.9977], ["Se", 0.5037, 0.6692, 0.12], ["W", 0.67, 0.1695, 0.0591], ["Se", 0.3359, 0.8348, 0.9981], ["Se", 0.3368, 0.835, 0.1201], ["W", 0.8376, 0.5021, 0.0597], ["Se", 0.5029, 0.168, 0.9988], ["Se", 0.5029, 0.1683, 0.1203], ["W", 0.0038, 0.8347, 0.0592], ["Se", 0.671, 0.5021, 0.9992], ["Se", 0.6704, 0.502, 0.1205], ["W", 0.0036, 0.3352, 0.0593], ["Se", 0.6703, 0.0021, 0.9982], ["Se", 0.6686, 0.0017, 0.1185], ["O", 0.8799, 0.6972, 0.442], ["La", 0.5475, 0.7386, 0.8277], ["O", 0.4893, 0.3903, 0.5217], ["O", 0.4575, 0.548, 0.4141], ["Al", 0.5973, 0.1732, 0.6151], ["O", 0.1166, 0.5314, 0.557], ["Al", 0.6945, 0.0246, 0.3277], ["O", 0.9263, 0.8428, 0.7224], ["O", 0.2618, 0.2238, 0.2597], ["O", 0.4099, 0.4215, 0.7353], ["O", 0.6225, 0.3194, 0.5851], ["O", 0.7906, 0.238, 0.5337], ["O", 0.2425, 0.4042, 0.5845], ["Al", 0.1611, 0.0815, 0.2924], ["Al", 0.2311, 0.6594, 0.4091], ["Al", 0.4462, 0.8505, 0.717], ["O", 0.5146, 0.0222, 0.5809], ["La", 0.6967, 0.3699, 0.4951], ["Al", 0.7275, 0.0305, 0.6554], ["O", 0.1805, 0.1331, 0.5078], ["O", 0.3513, 0.7019, 0.3612], ["O", 0.6924, 0.972, 0.4774], ["Al", 0.4898, 0.2886, 0.8448], ["O", 0.5851, 0.6152, 0.5857], ["O", 0.8975, 0.987, 0.4069], ["O", 0.622, 0.9719, 0.7065], ["O", 0.1009, 0.3285, 0.6692], ["O", 0.8234, 0.1843, 0.3475], ["O", 0.69, 0.7537, 0.3957], ["Al", 0.9262, 0.5745, 0.4102], ["Al", 0.7207, 0.5691, 0.8026], ["Al", 0.4504, 0.8762, 0.3549], ["Al", 0.4802, 0.0073, 0.8082], ["Al", 0.9873, 0.6084, 0.7293], ["Al", 0.5444, 0.7124, 0.6238], ["O", 0.6784, 0.8929, 0.6119], ["O", 0.3999, 0.5302, 0.2548], ["O", 0.9274, 0.5033, 0.467], ["La", 0.0837, 0.6822, 0.5142], ["Al", 0.285, 0.1121, 0.7957], ["O", 0.9926, 0.8493, 0.3645], ["Al", 0.311, 0.4729, 0.4499], ["O", 0.9042, 0.8182, 0.6182], ["O", 0.1146, 0.0052, 0.7906], ["O", 0.7493, 0.91, 0.7756], ["O", 0.6097, 0.9381, 0.3854], ["La", 0.5365, 0.6728, 0.3251], ["O", 0.6474, 0.7181, 0.6796], ["Al", 0.3345, 0.0027, 0.6945], ["O", 0.8337, 0.5526, 0.761], ["O", 0.2491, 0.0091, 0.3232], ["O", 0.5816, 0.1623, 0.3434], ["O", 0.395, 0.9517, 0.7501], ["Al", 0.9416, 0.9629, 0.3421], ["O", 0.6439, 0.644, 0.7646], ["O", 0.9551, 0.642, 0.6684], ["O", 0.8842, 0.7424, 0.8203], ["Al", 0.5186, 0.5511, 0.5285], ["O", 0.5267, 0.3458, 0.9036], ["Al", 0.439, 0.3732, 0.3945], ["O", 0.3361, 0.1475, 0.7341], ["Al", 0.6295, 0.6066, 0.429], ["O", 0.3867, 0.1974, 0.3969], ["O", 0.4052, 0.5667, 0.6609], ["O", 0.9522, 0.0741, 0.5707], ["Al", 0.3004, 0.3802, 0.7862], ["Al", 0.4119, 0.1005, 0.3548], ["Al", 0.7947, 0.1509, 0.4815], ["O", 0.4066, 0.1287, 0.4901], ["Al", 0.0168, 0.8347, 0.7773], ["O", 0.8163, 0.0026, 0.2119], ["O", 0.8397, 0.4408, 0.3708], ["O", 0.7856, 0.9358, 0.3144], ["O", 0.6504, 0.1171, 0.7918], ["Al", 0.1658, 0.883, 0.375], ["O", 0.3605, 0.8643, 0.6646], ["O", 0.9959, 0.9519, 0.2745], ["O", 0.6485, 0.6015, 0.8588], ["O", 0.2862, 0.7477, 0.4649], ["O", 0.3542, 0.9368, 0.384], ["Al", 0.0039, 0.8128, 0.6661], ["O", 0.4718, 0.8744, 0.84], ["O", 0.309, 0.2717, 0.6534], ["O", 0.1808, 0.49, 0.424], ["O", 0.1551, 0.9667, 0.4321], ["O", 0.6552, 0.6622, 0.4905], ["Al", 0.0076, 0.0734, 0.5107], ["O", 0.4142, 0.1085, 0.8309], ["O", 0.166, 0.9541, 0.6722], ["Al", 0.8557, 0.9376, 0.6099], ["O", 0.9655, 0.185, 0.4797], ["O", 0.3328, 0.2724, 0.8224], ["O", 0.6093, 0.4467, 0.421], ["Al", 0.4392, 0.2914, 0.6946], ["O", 0.3712, 0.5544, 0.5077], ["La", 0.4514, 0.956, 0.4893], ["La", 0.0383, 0.2629, 0.3883], ["O", 0.1375, 0.2988, 0.7632], ["O", 0.9934, 0.461, 0.7313], ["O", 0.7492, 0.1884, 0.6391], ["Al", 0.2821, 0.5629, 0.56], ["O", 0.0879, 0.1268, 0.3424], ["La", 0.7301, 0.3241, 0.7419], ["La", 0.7336, 0.547, 0.6224], ["O", 0.1028, 0.7581, 0.7563], ["Al", 0.8262, 0.7198, 0.5026], ["Al", 0.0304, 0.3339, 0.7269], ["O", 0.9289, 0.8965, 0.4942], ["La", 0.9732, 0.2997, 0.5821], ["Al", 0.2778, 0.1409, 0.4526], ["Al", 0.719, 0.9086, 0.4222], ["O", 0.331, 0.5216, 0.8224], ["Al", 0.7373, 0.2659, 0.3744], ["O", 0.277, 0.3073, 0.4342], ["O", 0.4514, 0.714, 0.744], ["Al", 0.8329, 0.9036, 0.2548], ["Al", 0.3116, 0.374, 0.2882], ["O", 0.7105, 0.7283, 0.2566], ["Al", 0.5, 0.5973, 0.7175], ["O", 0.4645, 0.1448, 0.66], ["O", 0.6146, 0.4, 0.6894], ["Al", 0.7345, 0.0492, 0.7591], ["O", 0.1012, 0.699, 0.3919], ["Al", 0.3794, 0.8633, 0.6], ["O", 0.2646, 0.8536, 0.5564], ["Al", 0.754, 0.7977, 0.7316], ["O", 0.8809, 0.0285, 0.666], ["O", 0.6248, 0.3849, 0.8068], ["O", 0.1785, 0.3926, 0.3169], ["La", 0.0927, 0.1098, 0.7058], ["O", 0.5374, 0.9095, 0.299], ["Al", 0.2712, 0.4033, 0.6467], ["O", 0.4391, 0.4243, 0.333], ["O", 0.8705, 0.1932, 0.7364], ["Al", 0.9704, 0.8816, 0.4283], ["La", 0.3581, 0.2045, 0.5647], ["O", 0.725, 0.2159, 0.4381], ["O", 0.4062, 0.7211, 0.589], ["O", 0.8401, 0.6114, 0.543], ["H", 0.192, 0.4825, 0.3139], ["H", 0.7274, 0.9768, 0.2003], ["H", 0.3739, 0.5441, 0.2229], ["H", 0.6944, 0.6652, 0.2307], ["H", 0.8753, 0.7807, 0.8503], ["H", 0.2664, 0.5504, 0.8156], ["H", 0.6182, 0.5332, 0.8845], ["H", 0.4564, 0.3181, 0.9277]]}, "structure_after_r2scan": {"lattice_angstrom": [[11.424, 0.0, 0.0], [-5.712, 9.894, 0.0], [0.0, 0.0, 27.326]], "sites_fractional": [["W", 0.163, 0.6709, 0.0622], ["Se", 0.8298, 0.3381, 0.001], ["Se", 0.8296, 0.3368, 0.1233], ["W", 0.3296, 0.0038, 0.0624], ["Se", 0.9961, 0.6706, 0.0011], ["Se", 0.9967, 0.6711, 0.1235], ["W", 0.1625, 0.1707, 0.0623], ["Se", 0.8299, 0.8373, 0.001], ["Se", 0.8304, 0.8385, 0.1231], ["W", 0.3298, 0.5042, 0.0621], ["Se", 0.9965, 0.1709, 0.0008], ["Se", 0.9961, 0.1705, 0.1234], ["W", 0.4951, 0.8368, 0.0615], ["Se", 0.1629, 0.5042, 0.0011], ["Se", 0.1629, 0.5037, 0.1232], ["W", 0.4964, 0.3374, 0.0625], ["Se", 0.1632, 0.0042, 0.0012], ["Se", 0.1628, 0.0043, 0.1235], ["W", 0.6634, 0.6712, 0.0623], ["Se", 0.3292, 0.3371, 0.0014], ["Se", 0.3292, 0.3374, 0.1235], ["W", 0.8303, 0.0047, 0.0619], ["Se", 0.4967, 0.6704, 0.0007], ["Se", 0.4961, 0.6713, 0.1231], ["W", 0.6626, 0.1714, 0.0619], ["Se", 0.3287, 0.8375, 0.0007], ["Se", 0.3297, 0.8371, 0.1233], ["W", 0.8301, 0.5043, 0.0625], ["Se", 0.4955, 0.17, 0.0013], ["Se", 0.4964, 0.1707, 0.1236], ["W", 0.9965, 0.8373, 0.0622], ["Se", 0.6639, 0.5048, 0.0016], ["Se", 0.6631, 0.5044, 0.1237], ["W", 0.9962, 0.3369, 0.0621], ["Se", 0.6629, 0.0044, 0.0007], ["Se", 0.6615, 0.0037, 0.1218], ["O", 0.8824, 0.6967, 0.4399], ["La", 0.5487, 0.7349, 0.8285], ["O", 0.4953, 0.3965, 0.519], ["O", 0.4608, 0.5479, 0.414], ["Al", 0.5952, 0.1705, 0.6145], ["O", 0.1173, 0.5236, 0.5578], ["Al", 0.6963, 0.0256, 0.3267], ["O", 0.9265, 0.8392, 0.7222], ["O", 0.2635, 0.2282, 0.258], ["O", 0.4112, 0.4181, 0.7354], ["O", 0.6192, 0.3168, 0.5844], ["O", 0.7908, 0.2351, 0.5329], ["O", 0.2505, 0.3995, 0.5838], ["Al", 0.1628, 0.0848, 0.2901], ["Al", 0.2334, 0.6603, 0.4071], ["Al", 0.4473, 0.8468, 0.7173], ["O", 0.5155, 0.0177, 0.5812], ["La", 0.695, 0.3673, 0.4932], ["Al", 0.728, 0.0286, 0.655], ["O", 0.1827, 0.1326, 0.5063], ["O", 0.3536, 0.7018, 0.3593], ["O", 0.6941, 0.9713, 0.4758], ["Al", 0.4909, 0.2854, 0.8455], ["O", 0.5881, 0.6149, 0.5847], ["O", 0.8997, 0.9859, 0.4053], ["O", 0.6234, 0.9679, 0.7064], ["O", 0.1036, 0.328, 0.6689], ["O", 0.8256, 0.1836, 0.3473], ["O", 0.6928, 0.7534, 0.3933], ["Al", 0.9284, 0.5748, 0.4082], ["Al", 0.7227, 0.5658, 0.8031], ["Al", 0.452, 0.8762, 0.3531], ["Al", 0.4827, 0.0054, 0.8083], ["Al", 0.988, 0.6044, 0.7291], ["Al", 0.5465, 0.7094, 0.624], ["O", 0.6793, 0.8895, 0.612], ["O", 0.4019, 0.5347, 0.2538], ["O", 0.9297, 0.5034, 0.465], ["La", 0.0857, 0.6762, 0.5138], ["Al", 0.2869, 0.1086, 0.796], ["O", 0.9948, 0.8494, 0.3621], ["Al", 0.3134, 0.4737, 0.449], ["O", 0.906, 0.8165, 0.6183], ["O", 0.1166, 0.0023, 0.7901], ["O", 0.7507, 0.9065, 0.7755], ["O", 0.611, 0.9362, 0.3837], ["La", 0.5435, 0.6788, 0.322], ["O", 0.649, 0.7143, 0.6798], ["Al", 0.335, 0.9989, 0.6945], ["O", 0.8349, 0.549, 0.7612], ["O", 0.2515, 0.0125, 0.3208], ["O", 0.5839, 0.1615, 0.3419], ["O", 0.3969, 0.949, 0.7502], ["Al", 0.9433, 0.9629, 0.3401], ["O", 0.6449, 0.6397, 0.765], ["O", 0.9544, 0.6377, 0.6682], ["O", 0.8863, 0.739, 0.8202], ["Al", 0.5241, 0.5569, 0.5267], ["O", 0.5249, 0.344, 0.9044], ["Al", 0.442, 0.3753, 0.3931], ["O", 0.3374, 0.1443, 0.7342], ["Al", 0.6337, 0.6077, 0.4272], ["O", 0.3908, 0.1994, 0.3954], ["O", 0.408, 0.5627, 0.6607], ["O", 0.9536, 0.0703, 0.5692], ["Al", 0.3016, 0.3765, 0.7863], ["Al", 0.4139, 0.1018, 0.3527], ["Al", 0.7965, 0.15, 0.4803], ["O", 0.4111, 0.1314, 0.4893], ["Al", 0.018, 0.8319, 0.7771], ["O", 0.8192, 0.0262, 0.2149], ["O", 0.8418, 0.4401, 0.3693], ["O", 0.787, 0.9359, 0.3135], ["O", 0.6522, 0.1143, 0.7913], ["Al", 0.1681, 0.884, 0.3723], ["O", 0.3615, 0.8607, 0.6648], ["O", 0.9969, 0.9563, 0.2718], ["O", 0.6522, 0.5987, 0.8594], ["O", 0.2879, 0.7493, 0.4628], ["O", 0.3553, 0.9373, 0.3813], ["Al", 0.0047, 0.8092, 0.666], ["O", 0.4764, 0.8734, 0.84], ["O", 0.3095, 0.2678, 0.6534], ["O", 0.1837, 0.4913, 0.4229], ["O", 0.1584, 0.9693, 0.4293], ["O", 0.6603, 0.666, 0.4886], ["Al", 0.0093, 0.0715, 0.5091], ["O", 0.4162, 0.1054, 0.8314], ["O", 0.1667, 0.9507, 0.6725], ["Al", 0.857, 0.9353, 0.6091], ["O", 0.9669, 0.1835, 0.4785], ["O", 0.3347, 0.2691, 0.8223], ["O", 0.6132, 0.4476, 0.4194], ["Al", 0.4403, 0.2861, 0.6941], ["O", 0.3732, 0.5553, 0.5071], ["La", 0.4523, 0.9551, 0.4899], ["La", 0.0422, 0.2638, 0.3871], ["O", 0.1389, 0.2951, 0.7628], ["O", 0.9925, 0.4563, 0.7311], ["O", 0.7476, 0.1862, 0.6391], ["Al", 0.284, 0.5578, 0.5604], ["O", 0.0895, 0.1271, 0.3407], ["La", 0.732, 0.3211, 0.7422], ["La", 0.7344, 0.5447, 0.6216], ["O", 0.103, 0.7552, 0.7553], ["Al", 0.8303, 0.7194, 0.5007], ["Al", 0.0318, 0.331, 0.7266], ["O", 0.9333, 0.8957, 0.4923], ["La", 0.9713, 0.293, 0.5822], ["Al", 0.2817, 0.1414, 0.4512], ["Al", 0.7211, 0.9076, 0.4206], ["O", 0.3322, 0.517, 0.8229], ["Al", 0.739, 0.2657, 0.3732], ["O", 0.2792, 0.3078, 0.433], ["O", 0.4527, 0.7103, 0.7438], ["Al", 0.8349, 0.9146, 0.2524], ["Al", 0.3153, 0.3783, 0.2869], ["O", 0.7089, 0.7412, 0.2503], ["Al", 0.5011, 0.5934, 0.7177], ["O", 0.4639, 0.1417, 0.6599], ["O", 0.6154, 0.3964, 0.6889], ["Al", 0.7362, 0.0456, 0.759], ["O", 0.1032, 0.6991, 0.3893], ["Al", 0.3806, 0.8587, 0.6002], ["O", 0.2665, 0.8462, 0.556], ["Al", 0.7541, 0.7929, 0.732], ["O", 0.8847, 0.031, 0.664], ["O", 0.6273, 0.3819, 0.8079], ["O", 0.1831, 0.3961, 0.3167], ["La", 0.0934, 0.1062, 0.7059], ["O", 0.5405, 0.9096, 0.2974], ["Al", 0.273, 0.4004, 0.6468], ["O", 0.443, 0.4274, 0.3316], ["O", 0.8732, 0.1889, 0.7362], ["Al", 0.9739, 0.8812, 0.4262], ["La", 0.3592, 0.2168, 0.5637], ["O", 0.7258, 0.215, 0.4371], ["O", 0.4067, 0.7159, 0.5898], ["O", 0.841, 0.6094, 0.5414], ["H", 0.2051, 0.4894, 0.3173], ["H", 0.7298, 0.011, 0.2089], ["H", 0.3714, 0.5533, 0.2237], ["H", 0.6882, 0.6818, 0.2227], ["H", 0.8772, 0.7778, 0.8502], ["H", 0.2637, 0.5421, 0.819], ["H", 0.6196, 0.5295, 0.8846], ["H", 0.452, 0.3188, 0.9271]]}, "definitions": "The barrier for holes is the channel's valence edge less the insulator's, and that for electrons is the insulator's conduction edge less the channel's. By our own rule, the glass's valence edge passes over one filled level for every 20 anions, which in oxides usually puts it 0.2 to 0.7 eV under the highest, and with nitrogen can put it further. Its conduction edge passes over up to as many empty levels that are spread over fewer than ten atoms.", "run_times": ["r²SCAN and HSE06 on the channel in our DFT code, 2 runs (3 to 12 atoms): 24 to 45 s each on 16 vCPUs (AMD EPYC, Intel Xeon).", "melt, quench and vibrations of the glass with PET-MAD, 6 runs (115 atoms): 1,783 to 2,730 s each on 4 vCPUs (AMD EPYC).", "r²SCAN relaxation of the glass in our DFT code, 6 runs (115 atoms): 101 to 402 s each on 16 vCPUs (AMD EPYC, Intel Xeon).", "levels of the glass in our DFT code, once with HSE06 and twice with dielectric-dependent PBE0, 6 runs (115 atoms): 206 to 384 s each on 16 vCPUs (AMD EPYC, Intel Xeon).", "melt and quench of the film with PET-MAD, 16 runs (147 atoms): 1,744 to 4,597 s each on 4 vCPUs (AMD EPYC).", "relaxation of the sheet on the film with PET-MAD and D3, 16 runs (183 atoms): 332 to 1,284 s each on 4 vCPUs (AMD EPYC, Intel Xeon).", "r²SCAN+rVV10 relaxation of the stack in our DFT code, 16 runs (183 atoms): 75 to 188 s each on 16 vCPUs (AMD EPYC, Intel Xeon)."]}